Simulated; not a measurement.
{"formula": "LiLa2ReO6", "space_group": "P2_1/c", "property": "magnetic ordering temperature, exchange couplings and magnons", "method": {"name": "r²SCAN fit to collinear orders' energies, with a classical Monte Carlo", "program": "The DFT code and UppASD 6.0.2", "known_error": "On insulators in our tests, it came within a quarter of the measured ordering temperature for 8 of 17, and was mostly too high."}, "notes": ["These values belong to the calculated collinear order, which may well not be the real one, and another order would have others.", "The couplings are from the energies of collinear orders, with the relaxed crystal held. 17 runs were made, in cells of up to 40 atoms. The k-meshes have 36 to 72 points.", "The Curie–Weiss temperature is much rougher than an ordering temperature, and can have the wrong sign where couplings compete.", "A coupling's neighbours are the number of such pairs that an atom of its first site has, on average.", "With the same couplings, quantum spins S would have mean-field and Curie–Weiss temperatures (S + 1)/S times as large as these classical ones.", "The values leave out spin–orbit coupling.", "The remaining notes are on the crystal's structure and ground state.", "The magnetic orders were compared without spin–orbit coupling, which is strong on Re, and can change which is lowest.", "r²SCAN can choose the wrong magnetic order, or give one to a crystal that really has none."], "caution": "Some of these results are doubtful; see the notes after them.", "values": {"neel_temperature_K": null, "mean_field_temperature_K": 24, "curie_weiss_temperature_K": 0.27, "model_keeps_the_order": null, "magnon_bandwidth_meV": null, "mean_spins_with_what_they_induce_μB": {"Re": 2.0}, "chief_couplings": [{"pair": "Re–Re", "distance_Å": 5.57, "neighbours": 4, "spins": "half opposed", "J_meV": 0.98}, {"pair": "Re–Re", "distance_Å": 5.61, "neighbours": 4, "spins": "half opposed", "J_meV": 0.69}, {"pair": "Re–Re", "distance_Å": 5.61, "neighbours": 2, "spins": "opposed", "J_meV": -0.41}, {"pair": "Re–Re", "distance_Å": 5.71, "neighbours": 2, "spins": "opposed", "J_meV": -2.8}, {"pair": "Re–Re", "distance_Å": 8.0, "neighbours": 2, "spins": "parallel", "J_meV": -0.09}]}, "measured": ["The measured Weiss temperature is −204 K (quoted by Thompson et al., arXiv:1312.6553, 2013).", "A measured Weiss temperature is the intercept of a fit, and depends on the range that is fitted and on the crystal field as well as on the exchange.", "Measured: Curie-Weiss temperature -204 K."], "structure": {"cell": {"a": 5.603, "b": 5.715, "c": 9.555, "beta": 125.19}, "sites": [["Li", "2a", 0, 0, 0], ["La", "4e", 0.2337, 0.0508, 0.747], ["Re", "2d", 0.5, 0, 0.5], ["O", "4e", 0.1653, 0.1995, 0.4541], ["O", "4e", 0.2637, 0.7224, 0.4551], ["O", "4e", 0.3449, 0.0192, 0.259]], "relaxed_in": "r²SCAN", "starting_structure": "a calculated one from the Materials Project"}, "ground_state": {"method": "r²SCAN", "program": "dft", "energy_above_hull_meV_per_atom": 35, "magnetic_order": "antiferromagnetic"}, "notes_on_the_results": {"notes": ["They are fitted to E = −Σ J e·e over pairs of unit vectors, so a positive J favours parallel spins. There are 6 couplings, out to 8.0 Å, which take in those of longer bonds. Of the couplings, 1 is too small to tell from none, and taken as none. The fit misses the energies by 0.10 meV per spin, where those energies span 9.9 meV per spin. So large a misfit could hide weak couplings that matter, so the results are rough.", "All of one atom's couplings add up to: Re +6.23 meV. In such a sum each counts as positive where it favours this order. In the model, parallel spins lie 3.1 meV per spin above this order, with the structure held.", "Cooled in UppASD, the model ends in a spiral or canted state, 0.01 meV per spin below this order. That gain is 0.2% of the cooled state's energy. In that state the Re–Re pairs at 5.57 Å that are opposed in this order have a mean cosine of +0.50, and the Re–Re pairs at 5.57 Å that are parallel in this order have a mean cosine of −0.31. The gain is under twice what the fit misses its own energies by, so it doesn't show which state is really lower.", "In a classical Monte Carlo (UppASD) the cooled state orders at 6.1 K, against 24 K in mean field. Since that state isn't the collinear order that was calculated, only the mean-field figure, which is nearly the same for both, is given as a value. In one direction the order has next to no stiffness, so the Monte Carlo's figure depends much on the shape of the sample that was simulated, and isn't given as a value.", "The remaining notes are on the crystal's structure and ground state.", "Without a U, the gap in r²SCAN of a compound with moments on an open d shell can be several times too narrow."]}, "run_times": {"this_property": ["r²SCAN single point, 17 runs (spin-polarised): from 10 s (20 atoms, 72 k-points) to 30 s (40 atoms, 36 k-points) on 16 vCPUs (AMD EPYC), summing to 5.5 min.", "UppASD, classical Heisenberg Monte Carlo temperature scan with the model's ground state and spin waves (4 spins and 28 couplings per cell, supercells of some thousands of spins): 39 s on 16 vCPUs (Intel Xeon).", "Together these used 99 vCPU-minutes."]}}